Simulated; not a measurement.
{"formula": "LaPd2In4", "space_group": "Pnma", "property": "Bader charges", "method": {"name": "r²SCAN, with Bader's analysis of the density", "program": "our DFT code", "known_error": "In our tests on over 100 crystals, our DFT code's and VASP's mean charges of an element differed by 0.01 e in the median, and by about 0.3 e at most, in perchlorates, where our DFT code's match a calculation with all the electrons."}, "notes": ["Sites are numbered by element in the order of the structure's list, and are given only where an element's atoms differ by 0.05 e or more.", "A Bader charge is not an oxidation state: in a salt it's usually smaller, and in an alloy it also counts how the atoms share the space.", "Our own script averages the atoms' charges, and gives any maximum of the density on a bond between two like atoms of a non-metal or metalloid to those atoms.", "Electrons between the atoms, as in an electride, count as an atom's unless the density has a maximum there."], "structure": {"cell": {"a": 18.627, "b": 4.639, "c": 7.199}, "sites": [["La", "4c", 0.1395, 0.25, 0.0187], ["Pd", "4c", 0.2174, 0.25, 0.5322], ["Pd", "4c", 0.462, 0.25, 0.7469], ["In", "4c", 0.0714, 0.25, 0.4956], ["In", "4c", 0.3064, 0.25, 0.231], ["In", "4c", 0.3154, 0.25, 0.8246], ["In", "4c", 0.4656, 0.25, 0.341]], "relaxed_in": "r²SCAN", "starting_structure": "a calculated one from the Alexandria database"}, "values": {"mean_charges_e": {"La": 1.41, "Pd": -0.99, "In": 0.14}, "charges_of_unlike_sites_e": {"In1": 0.36, "In2": 0.02, "In3": 0.13, "In4": 0.04}, "mean_basin_volumes_Å3": {"La": 22.9, "Pd": 22.5, "In": 21.9}}, "ground_state": {"method": "r²SCAN", "program": "our DFT code", "energy_above_hull_meV_per_atom": 0, "magnetic_order": "none"}, "run_times": {"this_property": ["Our DFT code, r²SCAN single point with Bader charges (28 atoms, 140 k-points): 50 s on 16 vCPUs (Intel Xeon)."]}}